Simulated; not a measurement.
{"material": "amorphous Y₀.₆B₀.₄O₁.₅ on Si", "family": "amorphous insulators on silicon, germanium and other cubic channels", "design": {"channel": "Si", "host": "Y", "guest": "B", "share": 0.4, "nitrogen": 0}, "what": "one periodic stack of amorphous Y₀.₆B₀.₄O₁.₅ and Si(001), with two interfaces", "formula": "Y29B19O88Si88", "method": "A stack is periodic, with two abrupt interfaces on Si(001), and has no native oxide, interlayer, hydrogen or fixed charge. The insulator has just enough extra anions to take the electrons of the faces' cut bonds. The insulator was melted and quenched between the faces by the learned potential PET-MAD, with every mass set to 25 u, under restraints that keep the channel whole, its back bonds free of anions, the anions apart and the film unpolarised. Then r²SCAN relaxed it for up to about eight steps at one k-point, with the channel's inner planes held, and lined up the two sides by the potentials at their atoms. The insulator's edges are medians over 6 cells of the glass alone, which PET-MAD quenched and r²SCAN relaxed. They are from PBE0 with 1/ε∞ of exact exchange, in one snapshot of PET-MAD's zero-point and 300 K vibrations. The channel's edges are HSE06's at r²SCAN's lattice, with the valence edge raised as spin–orbit coupling raises r²SCAN's. The code is our DFT code, but for the channel's lattice and spin–orbit shift and the glass's ε∞, which are VASP's.", "check_against_measurements": {"summary": "This method failed its check, against internal photoemission from one group on 12 channels and photoemission from seven groups on silicon. Between channels, a change in the insulator's conduction edge over the channel's valence edge was 0.68 eV off (root mean square), where 0.5 was allowed and predicting no change gives 0.70. A change of insulator was 0.69 eV off for electrons, against 0.64, and 0.87 for holes, against 0.92. Without silica, both were about twice as far off as predicting no change. Against internal photoemission, the conduction edges of insulators other than silica lay 0.5 eV too low on silicon, on average, and 0.5 eV too high on germanium. Barriers for holes were 0.7 eV too high on average, and Al₂O₃'s and HfO₂'s on silicon 0.9 to 2.3 eV too high. Nine of the alloy channels weren't compared, SiGe among them. The channel's gap, which the barrier for electrons subtracts, is unchecked, as are the density, the permittivity and the bonds.", "properties": {}}, "caveats": ["The potential feels no long-range field, and it sets where the ions near the interface end up, and so the interface's dipole. Melting eight pairs again in r²SCAN moved their mean barriers by up to 0.7 eV, and the standard errors leave that out.", "A stack has a gap if r²SCAN gives it over 0.3 eV at its one k-point. The others are averaged in, and the mean is unsound if they are the majority.", "By our own rule, a cell is partly crystallised if its cations' strongest Bragg peak is over half a perfect crystal's. Glassy ones have 0.15 to 0.4 of it, and some lie between.", "The hybrid's gaps of these glasses can miss those of real films by about 2 eV either way. Silica's is 9.9 eV against a measured 8.9 (Afanas'ev and Stesmans, 2000)."], "against_photoemission": "This very pair wasn't compared. In the check's Y₂O₃ on Si, the insulator's conduction edge over the channel's valence edge is 0.13 eV below the median of 2 series of measurements (whose values span 0.4 eV), and the barrier for holes is 0.14 eV below the median of 2 series of measurements (whose values span 0.8 eV). This design may miss by another amount.", "this_stack": {"electron_barrier_ev": 2.336, "hole_barrier_ev": 3.366, "r2scan_gap_at_one_k_point_ev": 1.264}, "mean_of_all_stacks": {"electron_barrier_ev": 2.144, "hole_barrier_ev": 3.558, "percent_with_a_gap": 100.0}, "partly_crystallised": false, "strongest_bragg_peak_of_the_cations": 0.154, "mean_atom_of_the_channel_faces": {"bonds_to_insulator_anions": 2.0, "bonds_to_insulator_cations": 0.0, "bonds_along_the_face": 0.0, "share_with_under_four_bonds": 0.0}, "largest_force_left_ev_angstrom": 0.06, "quench_ps": 13.8, "structure_from_learned_potential": {"lattice_angstrom": [[10.88, 0.0, 0.0], [0.0, 10.88, 0.0], [0.0, 0.0, 30.857]], "sites_fractional": [["Si", 0.9668, 0.9687, 0.4461], ["Si", 0.27, 0.2751, 0.442], ["Si", 0.9804, 0.4635, 0.4413], ["Si", 0.2795, 0.7738, 0.4466], ["Si", 0.4923, 0.9797, 0.441], ["Si", 0.7728, 0.2576, 0.4408], ["Si", 0.4751, 0.4859, 0.4426], ["Si", 0.7715, 0.7527, 0.4333], ["Si", 0.1263, 0.3701, 0.396], ["Si", 0.3777, 0.1253, 0.3997], ["Si", 0.1263, 0.8748, 0.4032], ["Si", 0.3708, 0.6269, 0.3981], ["Si", 0.627, 0.3767, 0.4011], ["Si", 0.8769, 0.1159, 0.397], ["Si", 0.6275, 0.8713, 0.3951], ["Si", 0.8857, 0.613, 0.3948], ["Si", 0.0002, 0.2446, 0.3528], ["Si", 0.2477, 0.001, 0.3555], ["Si", 0.0078, 0.7497, 0.3542], ["Si", 0.2475, 0.5017, 0.353], ["Si", 0.5029, 0.2504, 0.3548], ["Si", 0.7487, 0.0001, 0.3519], ["Si", 0.4983, 0.7472, 0.3527], ["Si", 0.7477, 0.498, 0.3531], ["Si", 0.125, 0.125, 0.3085], ["Si", 0.375, 0.375, 0.3085], ["Si", 0.125, 0.625, 0.3085], ["Si", 0.375, 0.875, 0.3085], ["Si", 0.625, 0.125, 0.3085], ["Si", 0.875, 0.375, 0.3085], ["Si", 0.625, 0.625, 0.3085], ["Si", 0.875, 0.875, 0.3085], ["Si", 0.0, 0.0, 0.2644], ["Si", 0.25, 0.25, 0.2644], ["Si", 0.0, 0.5, 0.2644], ["Si", 0.25, 0.75, 0.2644], ["Si", 0.5, 0.0, 0.2644], ["Si", 0.75, 0.25, 0.2644], ["Si", 0.5, 0.5, 0.2644], ["Si", 0.75, 0.75, 0.2644], ["Si", 0.125, 0.375, 0.2204], ["Si", 0.375, 0.125, 0.2204], ["Si", 0.125, 0.875, 0.2204], ["Si", 0.375, 0.625, 0.2204], ["Si", 0.625, 0.375, 0.2204], ["Si", 0.875, 0.125, 0.2204], ["Si", 0.625, 0.875, 0.2204], ["Si", 0.875, 0.625, 0.2204], ["Si", 0.0, 0.25, 0.1763], ["Si", 0.25, 0.0, 0.1763], ["Si", 0.0, 0.75, 0.1763], ["Si", 0.25, 0.5, 0.1763], ["Si", 0.5, 0.25, 0.1763], ["Si", 0.75, 0.0, 0.1763], ["Si", 0.5, 0.75, 0.1763], ["Si", 0.75, 0.5, 0.1763], ["Si", 0.125, 0.125, 0.1322], ["Si", 0.375, 0.375, 0.1322], ["Si", 0.125, 0.625, 0.1322], ["Si", 0.375, 0.875, 0.1322], ["Si", 0.625, 0.125, 0.1322], ["Si", 0.875, 0.375, 0.1322], ["Si", 0.625, 0.625, 0.1322], ["Si", 0.875, 0.875, 0.1322], ["Si", 0.0003, 0.9986, 0.0872], ["Si", 0.2516, 0.2476, 0.0883], ["Si", 0.9973, 0.5022, 0.0847], ["Si", 0.2463, 0.7533, 0.0869], ["Si", 0.5007, 0.0025, 0.0866], ["Si", 0.749, 0.2518, 0.087], ["Si", 0.5022, 0.5004, 0.09], ["Si", 0.7543, 0.748, 0.0874], ["Si", 0.1237, 0.367, 0.0441], ["Si", 0.3829, 0.1354, 0.041], ["Si", 0.1205, 0.8739, 0.0392], ["Si", 0.3823, 0.6298, 0.0477], ["Si", 0.6268, 0.3837, 0.0436], ["Si", 0.8722, 0.1234, 0.0438], ["Si", 0.6316, 0.8772, 0.045], ["Si", 0.8724, 0.6289, 0.037], ["Si", 0.0151, 0.2227, 0.9986], ["Si", 0.2379, 0.0229, 0.0012], ["Si", 0.9628, 0.7849, 0.9909], ["Si", 0.2675, 0.4891, 0.0088], ["Si", 0.4841, 0.2937, 0.9959], ["Si", 0.7558, 0.9945, 0.997], ["Si", 0.5238, 0.7358, 0.0027], ["Si", 0.7216, 0.5223, 0.9937], ["O", 0.2872, 0.9952, 0.9521], ["O", 0.3754, 0.4006, 0.9836], ["O", 0.5985, 0.0168, 0.7605], ["Y", 0.155, 0.6389, 0.9161], ["O", 0.2075, 0.2216, 0.4859], ["O", 0.9964, 0.0221, 0.4933], ["O", 0.297, 0.0237, 0.7691], ["B", 0.4465, 0.8161, 0.6573], ["O", 0.7395, 0.8002, 0.7542], ["Y", 0.141, 0.1335, 0.6316], ["O", 0.7164, 0.1663, 0.8661], ["Y", 0.9065, 0.8301, 0.8755], ["B", 0.6696, 0.0801, 0.5015], ["O", 0.072, 0.0923, 0.7987], ["O", 0.0236, 0.4807, 0.5732], ["O", 0.4855, 0.2617, 0.5542], ["B", 0.5209, 0.108, 0.7538], ["O", 0.0393, 0.9022, 0.6311], ["O", 0.6933, 0.0618, 0.9558], ["Y", 0.0272, 0.4601, 0.8186], ["O", 0.0424, 0.5086, 0.4855], ["Y", 0.1824, 0.7641, 0.6504], ["Y", 0.0706, 0.6517, 0.5334], ["O", 0.5375, 0.237, 0.6301], ["O", 0.4388, 0.1084, 0.7173], ["O", 0.0858, 0.5267, 0.7403], ["Y", 0.2029, 0.4551, 0.6138], ["O", 0.2568, 0.2998, 0.9079], ["B", 0.4536, 0.6584, 0.8836], ["Y", 0.0671, 0.3244, 0.7148], ["O", 0.8686, 0.3337, 0.5809], ["O", 0.1054, 0.5771, 0.6651], ["O", 0.1184, 0.4631, 0.886], ["O", 0.3745, 0.3798, 0.457], ["O", 0.238, 0.0388, 0.6949], ["O", 0.5117, 0.567, 0.4874], ["B", 0.6889, 0.0471, 0.8563], ["Y", 0.7326, 0.5213, 0.8496], ["B", 0.3229, 0.055, 0.7262], ["Y", 0.0299, 0.2762, 0.5358], ["B", 0.5513, 0.301, 0.8094], ["O", 0.5587, 0.8575, 0.6634], ["O", 0.5255, 0.6318, 0.6016], ["O", 0.8845, 0.3511, 0.4587], ["O", 0.1999, 0.3088, 0.6616], ["B", 0.0325, 0.5749, 0.7025], ["O", 0.7857, 0.122, 0.6733], ["Y", 0.3245, 0.8775, 0.8249], ["Y", 0.7415, 0.3087, 0.6417], ["O", 0.6164, 0.6277, 0.9839], ["B", 0.1585, 0.3464, 0.8849], ["O", 0.2024, 0.7185, 0.8031], ["O", 0.6546, 0.3663, 0.8009], ["O", 0.8201, 0.8672, 0.626], ["O", 0.3137, 0.0637, 0.6051], ["O", 0.0126, 0.0162, 0.8682], ["Y", 0.9064, 0.9632, 0.556], ["Y", 0.7384, 0.707, 0.5877], ["B", 0.6062, 0.6522, 0.495], ["O", 0.8896, 0.3622, 0.6852], ["O", 0.1065, 0.2612, 0.857], ["O", 0.4698, 0.3144, 0.843], ["O", 0.4021, 0.4693, 0.6336], ["Y", 0.4373, 0.328, 0.6886], ["O", 0.727, 0.0205, 0.5329], ["Y", 0.3099, 0.6734, 0.7449], ["O", 0.9591, 0.2419, 0.9505], ["Y", 0.4308, 0.4103, 0.9048], ["O", 0.8587, 0.0894, 0.7454], ["O", 0.5998, 0.7263, 0.5297], ["O", 0.0223, 0.6661, 0.8448], ["Y", 0.6271, 0.8367, 0.8102], ["O", 0.2639, 0.2836, 0.7471], ["B", 0.3592, 0.956, 0.5912], ["O", 0.2389, 0.4207, 0.8042], ["O", 0.2425, 0.7225, 0.4946], ["Y", 0.3954, 0.7301, 0.5513], ["Y", 0.8726, 0.1897, 0.8158], ["B", 0.0338, 0.998, 0.8244], ["O", 0.7022, 0.657, 0.4666], ["O", 0.5431, 0.5713, 0.8741], ["O", 0.504, 0.2128, 0.7789], ["O", 0.3749, 0.8518, 0.6179], ["O", 0.7573, 0.7259, 0.8528], ["O", 0.9947, 0.7484, 0.9407], ["Y", 0.7842, 0.4382, 0.7377], ["Y", 0.1581, 0.1067, 0.9087], ["O", 0.4743, 0.8156, 0.9631], ["Y", 0.4686, 0.96, 0.9188], ["O", 0.914, 0.8858, 0.6952], ["O", 0.3724, 0.7418, 0.6813], ["O", 0.7816, 0.9775, 0.8382], ["O", 0.1677, 0.8086, 0.8707], ["B", 0.5036, 0.5123, 0.6109], ["O", 0.8661, 0.855, 0.4542], ["O", 0.6275, 0.3839, 0.6969], ["O", 0.3521, 0.6062, 0.9034], ["O", 0.0034, 0.8874, 0.805], ["O", 0.5746, 0.9958, 0.8596], ["O", 0.2001, 0.283, 0.5727], ["O", 0.0145, 0.1184, 0.577], ["O", 0.9126, 0.6117, 0.7044], ["O", 0.1413, 0.7892, 0.7201], ["O", 0.8467, 0.5562, 0.7926], ["B", 0.5287, 0.3008, 0.5922], ["O", 0.5546, 0.0424, 0.4842], ["O", 0.7197, 0.1869, 0.4833], ["O", 0.1271, 0.1222, 0.9856], ["O", 0.8585, 0.367, 0.8625], ["O", 0.3078, 0.0508, 0.8653], ["O", 0.223, 0.6561, 0.5838], ["O", 0.4445, 0.7805, 0.7813], ["O", 0.1831, 0.5686, 0.9774], ["B", 0.2875, 0.401, 0.764], ["O", 0.0049, 0.1351, 0.6908], ["Y", 0.3331, 0.1571, 0.5394], ["B", 0.8792, 0.123, 0.7031], ["B", 0.9253, 0.8827, 0.6507], ["Y", 0.2852, 0.2036, 0.8154], ["O", 0.3749, 0.9366, 0.5483], ["O", 0.3922, 0.8738, 0.4567], ["B", 0.902, 0.4543, 0.5865], ["Y", 0.7077, 0.9363, 0.7029], ["O", 0.752, 0.4559, 0.9481], ["O", 0.4581, 0.7827, 0.8728], ["Y", 0.9168, 0.7259, 0.7621], ["O", 0.583, 0.4215, 0.5942], ["O", 0.3631, 0.4753, 0.7401], ["O", 0.8606, 0.8942, 0.9798], ["O", 0.9423, 0.3278, 0.7734], ["B", 0.1277, 0.7341, 0.8373], ["O", 0.5414, 0.2773, 0.9469], ["Y", 0.0743, 0.9768, 0.7346], ["O", 0.8238, 0.5384, 0.6034], ["O", 0.9105, 0.7581, 0.5496], ["Y", 0.771, 0.2645, 0.9254]]}, "structure_after_r2scan": {"lattice_angstrom": [[10.88, 0.0, 0.0], [0.0, 10.88, 0.0], [0.0, 0.0, 30.857]], "sites_fractional": [["Si", 0.9619, 0.9807, 0.4456], ["Si", 0.2704, 0.2771, 0.4421], ["Si", 0.9754, 0.4688, 0.4391], ["Si", 0.2748, 0.7763, 0.4466], ["Si", 0.4845, 0.9854, 0.4397], ["Si", 0.7677, 0.2647, 0.4401], ["Si", 0.4709, 0.4914, 0.4425], ["Si", 0.7728, 0.7606, 0.4346], ["Si", 0.1244, 0.3717, 0.3966], ["Si", 0.3754, 0.1302, 0.3981], ["Si", 0.122, 0.88, 0.4041], ["Si", 0.3675, 0.6311, 0.398], ["Si", 0.6235, 0.383, 0.401], ["Si", 0.871, 0.1219, 0.3964], ["Si", 0.6259, 0.8755, 0.3966], ["Si", 0.8814, 0.6193, 0.3941], ["Si", 0.0006, 0.2458, 0.3526], ["Si", 0.2469, 0.0016, 0.3551], ["Si", 0.0075, 0.7522, 0.3539], ["Si", 0.2472, 0.5015, 0.353], ["Si", 0.5037, 0.2528, 0.3541], ["Si", 0.7477, 1.0, 0.3517], ["Si", 0.4994, 0.7487, 0.353], ["Si", 0.747, 0.5003, 0.3526], ["Si", 0.125, 0.125, 0.3085], ["Si", 0.375, 0.375, 0.3085], ["Si", 0.125, 0.625, 0.3085], ["Si", 0.375, 0.875, 0.3085], ["Si", 0.625, 0.125, 0.3085], ["Si", 0.875, 0.375, 0.3085], ["Si", 0.625, 0.625, 0.3085], ["Si", 0.875, 0.875, 0.3085], ["Si", 0.0, 0.0, 0.2644], ["Si", 0.25, 0.25, 0.2644], ["Si", 0.0, 0.5, 0.2644], ["Si", 0.25, 0.75, 0.2644], ["Si", 0.5, 0.0, 0.2644], ["Si", 0.75, 0.25, 0.2644], ["Si", 0.5, 0.5, 0.2644], ["Si", 0.75, 0.75, 0.2644], ["Si", 0.125, 0.375, 0.2204], ["Si", 0.375, 0.125, 0.2204], ["Si", 0.125, 0.875, 0.2204], ["Si", 0.375, 0.625, 0.2204], ["Si", 0.625, 0.375, 0.2204], ["Si", 0.875, 0.125, 0.2204], ["Si", 0.625, 0.875, 0.2204], ["Si", 0.875, 0.625, 0.2204], ["Si", 0.0, 0.25, 0.1763], ["Si", 0.25, 0.0, 0.1763], ["Si", 0.0, 0.75, 0.1763], ["Si", 0.25, 0.5, 0.1763], ["Si", 0.5, 0.25, 0.1763], ["Si", 0.75, 0.0, 0.1763], ["Si", 0.5, 0.75, 0.1763], ["Si", 0.75, 0.5, 0.1763], ["Si", 0.125, 0.125, 0.1322], ["Si", 0.375, 0.375, 0.1322], ["Si", 0.125, 0.625, 0.1322], ["Si", 0.375, 0.875, 0.1322], ["Si", 0.625, 0.125, 0.1322], ["Si", 0.875, 0.375, 0.1322], ["Si", 0.625, 0.625, 0.1322], ["Si", 0.875, 0.875, 0.1322], ["Si", 0.9991, 0.9984, 0.0859], ["Si", 0.252, 0.2469, 0.0882], ["Si", 0.9991, 0.5006, 0.0851], ["Si", 0.2457, 0.7522, 0.087], ["Si", 0.5004, 0.0022, 0.0873], ["Si", 0.7499, 0.2501, 0.0869], ["Si", 0.5022, 0.4992, 0.0903], ["Si", 0.7558, 0.7456, 0.0884], ["Si", 0.1218, 0.3631, 0.0436], ["Si", 0.3854, 0.1354, 0.0408], ["Si", 0.1225, 0.8729, 0.038], ["Si", 0.3779, 0.6241, 0.0483], ["Si", 0.6281, 0.3828, 0.0441], ["Si", 0.866, 0.1198, 0.0413], ["Si", 0.6261, 0.8688, 0.0477], ["Si", 0.8756, 0.6289, 0.0379], ["Si", 0.0159, 0.2176, 0.998], ["Si", 0.2423, 0.0224, 0.0009], ["Si", 0.9632, 0.7832, 0.9909], ["Si", 0.2668, 0.4834, 0.0084], ["Si", 0.4873, 0.2936, 0.996], ["Si", 0.7453, 0.979, 0.9986], ["Si", 0.5188, 0.7288, 0.0045], ["Si", 0.7236, 0.5247, 0.9965], ["O", 0.2964, 0.0009, 0.9517], ["O", 0.3756, 0.3968, 0.9828], ["O", 0.605, 0.0091, 0.7596], ["Y", 0.1557, 0.6349, 0.9152], ["O", 0.2116, 0.2144, 0.4854], ["O", 0.9852, 0.043, 0.493], ["O", 0.3114, 0.016, 0.7687], ["B", 0.4599, 0.7879, 0.6533], ["O", 0.7371, 0.7903, 0.753], ["Y", 0.1367, 0.1115, 0.6304], ["O", 0.7267, 0.1636, 0.8681], ["Y", 0.9133, 0.8274, 0.8739], ["B", 0.6555, 0.09, 0.5003], ["O", 0.0885, 0.0838, 0.7953], ["O", 0.0214, 0.4634, 0.5691], ["O", 0.478, 0.2376, 0.5567], ["B", 0.5298, 0.1027, 0.7532], ["O", 0.0534, 0.8856, 0.6383], ["O", 0.6626, 0.0238, 0.9576], ["Y", 0.0269, 0.4596, 0.816], ["O", 0.0378, 0.5278, 0.4809], ["Y", 0.1938, 0.7406, 0.6494], ["Y", 0.0662, 0.6437, 0.5342], ["O", 0.5404, 0.2137, 0.6319], ["O", 0.449, 0.1022, 0.7163], ["O", 0.0782, 0.5113, 0.7375], ["Y", 0.1964, 0.4301, 0.6106], ["O", 0.2541, 0.2964, 0.904], ["B", 0.4574, 0.6543, 0.884], ["Y", 0.0676, 0.3069, 0.7152], ["O", 0.8711, 0.3128, 0.5809], ["O", 0.1026, 0.5609, 0.6622], ["O", 0.1151, 0.4603, 0.8837], ["O", 0.3716, 0.3851, 0.4582], ["O", 0.2474, 0.034, 0.6949], ["O", 0.5111, 0.5742, 0.4878], ["B", 0.6929, 0.0462, 0.8578], ["Y", 0.7306, 0.5239, 0.8467], ["B", 0.3336, 0.0484, 0.726], ["Y", 0.0219, 0.2351, 0.534], ["B", 0.5502, 0.3013, 0.8078], ["O", 0.5777, 0.8207, 0.6559], ["O", 0.5234, 0.606, 0.6005], ["O", 0.8805, 0.3568, 0.4581], ["O", 0.1891, 0.2913, 0.6596], ["B", 0.0288, 0.5601, 0.6993], ["O", 0.7846, 0.1072, 0.6772], ["Y", 0.3347, 0.8754, 0.8281], ["Y", 0.7438, 0.2908, 0.6421], ["O", 0.6155, 0.6253, 0.9855], ["B", 0.1531, 0.343, 0.8824], ["O", 0.2131, 0.7187, 0.8033], ["O", 0.6491, 0.3734, 0.7997], ["O", 0.8313, 0.858, 0.628], ["O", 0.3053, 0.0341, 0.6026], ["O", 0.016, 0.016, 0.8642], ["Y", 0.8839, 0.9497, 0.5513], ["Y", 0.7368, 0.6918, 0.5927], ["B", 0.6111, 0.6546, 0.4966], ["O", 0.8911, 0.3476, 0.6853], ["O", 0.0983, 0.2576, 0.8549], ["O", 0.4665, 0.3116, 0.8409], ["O", 0.3974, 0.4433, 0.6307], ["Y", 0.4399, 0.316, 0.6887], ["O", 0.7106, 0.0262, 0.5314], ["Y", 0.3238, 0.6713, 0.7463], ["O", 0.9665, 0.2396, 0.9486], ["Y", 0.4304, 0.4053, 0.9041], ["O", 0.8624, 0.0874, 0.7496], ["O", 0.6071, 0.7207, 0.5333], ["O", 0.0273, 0.6644, 0.8418], ["Y", 0.634, 0.8386, 0.8104], ["O", 0.2725, 0.2779, 0.7444], ["B", 0.3612, 0.9309, 0.5894], ["O", 0.2349, 0.4147, 0.8009], ["O", 0.2414, 0.7212, 0.4947], ["Y", 0.3968, 0.7061, 0.5485], ["Y", 0.887, 0.1787, 0.8177], ["B", 0.0438, 0.9921, 0.8211], ["O", 0.7049, 0.6633, 0.4677], ["O", 0.5477, 0.5663, 0.876], ["O", 0.5138, 0.2082, 0.7776], ["O", 0.3834, 0.8284, 0.6163], ["O", 0.763, 0.7248, 0.8511], ["O", 0.9964, 0.7476, 0.9403], ["Y", 0.7859, 0.4281, 0.7371], ["Y", 0.1603, 0.1043, 0.9081], ["O", 0.4628, 0.8033, 0.9646], ["Y", 0.4882, 0.9574, 0.9252], ["O", 0.9165, 0.8732, 0.6985], ["O", 0.3873, 0.7225, 0.6806], ["O", 0.7843, 0.9747, 0.8392], ["O", 0.167, 0.8079, 0.8703], ["B", 0.5015, 0.4867, 0.6094], ["O", 0.8647, 0.8642, 0.4579], ["O", 0.6296, 0.3734, 0.6958], ["O", 0.3516, 0.6015, 0.9006], ["O", 0.0087, 0.8826, 0.8021], ["O", 0.5772, 0.9971, 0.8608], ["O", 0.1892, 0.248, 0.5723], ["O", 0.9985, 0.0874, 0.5792], ["O", 0.9105, 0.6035, 0.701], ["O", 0.1558, 0.7738, 0.7187], ["O", 0.8482, 0.5525, 0.79], ["B", 0.5275, 0.2757, 0.5939], ["O", 0.5378, 0.0563, 0.4836], ["O", 0.711, 0.1936, 0.4822], ["O", 0.1278, 0.1174, 0.985], ["O", 0.8569, 0.3746, 0.8631], ["O", 0.3022, 0.0523, 0.8626], ["O", 0.226, 0.6348, 0.5824], ["O", 0.4539, 0.779, 0.7828], ["O", 0.1854, 0.5611, 0.9753], ["B", 0.2899, 0.3961, 0.7617], ["O", 0.0046, 0.1175, 0.6921], ["Y", 0.3335, 0.1304, 0.5369], ["B", 0.8801, 0.1099, 0.7067], ["B", 0.9346, 0.8701, 0.6537], ["Y", 0.2841, 0.1983, 0.814], ["O", 0.381, 0.913, 0.5467], ["O", 0.385, 0.88, 0.4559], ["B", 0.9022, 0.435, 0.5837], ["Y", 0.7071, 0.9203, 0.7005], ["O", 0.7628, 0.4629, 0.9509], ["O", 0.467, 0.7782, 0.8743], ["Y", 0.9162, 0.7204, 0.7586], ["O", 0.5834, 0.3961, 0.5947], ["O", 0.3668, 0.4714, 0.7389], ["O", 0.8569, 0.8884, 0.9801], ["O", 0.9412, 0.3204, 0.7744], ["B", 0.1327, 0.7334, 0.836], ["O", 0.5458, 0.2784, 0.9469], ["Y", 0.0885, 0.9606, 0.7324], ["O", 0.8231, 0.5196, 0.6004], ["O", 0.903, 0.7479, 0.5511], ["Y", 0.786, 0.2847, 0.9224]]}, "definitions": "The barrier for holes is the channel's valence edge less the insulator's, and that for electrons is the insulator's conduction edge less the channel's. By our own rule, the glass's valence edge passes over one filled level for every 20 anions, which in oxides usually puts it 0.2 to 0.7 eV under the highest, and with nitrogen can put it further. Its conduction edge passes over up to as many empty levels that are spread over fewer than ten atoms.", "run_times": ["r²SCAN and HSE06 on the channel's crystal in our DFT code (8 atoms): 26 s on 16 vCPUs (Intel Xeon).", "melt, quench and vibrations of the glass with PET-MAD, 6 runs (110 atoms): 1,364 to 1,529 s each on 4 vCPUs (Intel Xeon).", "r²SCAN relaxation of the glass in our DFT code, 6 runs (110 atoms): 277 to 984 s each on 16 vCPUs (AMD EPYC, Intel Xeon).", "levels of the glass in our DFT code, once with HSE06 and twice with dielectric-dependent PBE0, 6 runs (110 atoms): 266 to 336 s each on 16 vCPUs (AMD EPYC).", "melt and quench of the insulator on the channel with PET-MAD, 10 runs (224 atoms): 528 to 1,653 s each on 16 vCPUs (AMD EPYC, Intel Xeon).", "r²SCAN relaxation of the stack in our DFT code, 10 runs (224 atoms): 111 to 186 s each on 16 vCPUs (AMD EPYC, Intel Xeon)."]}